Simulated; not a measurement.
{"material": "amorphous Si₇₀B₃₀ oxide", "nominal_atomic_percent": {"B": 10.53, "O": 64.91, "Si": 24.56}, "how_its_cells_were_made": "The learned potential PET-MAD-S 1.6 cooled 6 melts of about 98 atoms (starting temperature 4400 to 4500 K) at 120 K/ps, with its pressure corrected to DFT's, to 45% of their starting temperature, and then to 300 K in a few ps. VASP, in r²SCAN+rVV10 without spin, then relaxed each glass's atoms and volume at 0 K. Springs kept the hot anions from pairing. So fast a quench leaves more disorder than a real glass has, and the composition may really crystallise or unmix.", "caution": "Some of these results are doubtful; see the notes after them.", "cell": "Number 4 of 6. One cell's values scatter about the glass's.", "atoms_in_the_cell": {"B": 10, "O": 63, "Si": 24}, "structure": {"method": "A learned potential's quench, last relaxed in r²SCAN+rVV10 by our DFT code.", "cubic_cell_side_angstrom": 11.164, "positions_angstrom": {"B": [[3.15, 10.34, 5.6], [8.51, 1.03, 1.59], [7.99, 2.37, 3.56], [7.26, 6.24, 9.95], [3.45, 8.68, 10.54], [0.09, 6.22, 5.69], [7.77, 1.32, 5.64], [8.54, 2.14, 10.68], [10.9, 6.68, 0.82], [2.12, 2.98, 4.89]], "O": [[1.85, 5.45, 8.84], [0.1, 0.39, 4.47], [4.66, 1.36, 7.57], [2.26, 2.57, 3.6], [0.17, 1.08, 1.96], [10.7, 4.47, 9.14], [11.11, 7.11, 8.47], [0.68, 9.52, 9.26], [0.3, 7.55, 11.08], [4.55, 1.52, 2.83], [3.51, 9.04, 5.44], [7.51, 9.95, 10.73], [10.96, 0.69, 7.08], [4.83, 4.08, 2.22], [10.03, 9.51, 6.46], [4.87, 1.12, 10.13], [2.77, 9.83, 10.82], [4.05, 0.18, 5.35], [2.88, 7.7, 9.8], [5.45, 7.68, 6.64], [1.03, 6.36, 4.69], [9.09, 10.72, 8.66], [7.8, 11.07, 1.99], [7.86, 5.76, 9.0], [3.73, 6.54, 4.87], [6.4, 1.39, 5.63], [4.75, 6.62, 1.59], [10.72, 7.09, 2.12], [2.5, 4.25, 5.18], [9.46, 8.69, 3.93], [8.71, 2.05, 2.45], [0.83, 0.52, 10.7], [6.57, 8.65, 1.65], [10.51, 5.42, 0.48], [2.32, 0.02, 3.04], [5.92, 10.23, 6.78], [1.61, 2.16, 5.86], [8.39, 0.41, 6.41], [9.03, 3.4, 10.75], [6.75, 2.92, 3.45], [3.27, 2.97, 9.24], [3.35, 4.79, 0.19], [2.51, 1.83, 1.13], [0.28, 9.64, 2.57], [5.53, 3.69, 10.29], [2.66, 5.48, 2.73], [6.69, 6.76, 11.0], [8.52, 2.08, 4.79], [0.41, 3.07, 0.1], [9.18, 8.98, 1.36], [6.27, 2.12, 1.02], [0.27, 5.28, 6.68], [2.61, 0.34, 8.86], [7.22, 8.77, 8.41], [9.42, 8.46, 9.81], [4.73, 8.56, 10.99], [7.78, 8.4, 5.86], [4.31, 5.55, 9.03], [3.0, 7.2, 7.27], [1.9, 10.64, 6.06], [10.12, 6.98, 5.73], [9.01, 1.12, 0.31], [7.44, 1.89, 9.89]], "Si": [[5.28, 0.49, 6.36], [9.64, 10.92, 7.16], [1.7, 10.62, 9.88], [5.59, 2.68, 2.38], [4.04, 4.23, 9.97], [0.33, 5.55, 8.27], [0.87, 0.71, 5.87], [0.95, 1.67, 0.66], [8.29, 9.51, 9.38], [7.74, 9.67, 1.14], [6.61, 8.77, 6.91], [6.01, 2.17, 10.59], [10.48, 4.11, 10.7], [3.05, 6.51, 8.72], [2.96, 1.47, 2.65], [3.95, 7.62, 6.04], [11.0, 8.18, 9.66], [9.36, 8.38, 5.51], [5.66, 7.65, 0.75], [3.87, 5.25, 1.67], [10.22, 8.59, 2.52], [3.8, 1.45, 8.94], [0.68, 11.13, 3.02], [2.47, 5.65, 4.35]]}}, "density": {"method": "The volume that VASP's r²SCAN+rVV10 gave after the learned potential's quench.", "known_error": "It was 4% from the measured density (root mean square) in 45 oxide glasses and dense films.", "g_per_cm3": 2.14}, "thermal_conductivity": {"method": "Calculated by the harmonic theory of Allen and Feldman, in r²SCAN+rVV10 without spin, by our plane-wave PAW DFT code. That relaxed the cell's atoms again at its volume, to 0.003 eV/Å, and found its force constants by perturbation theory, at 500 eV and Γ. They were interpolated to 4×4×4 wavevectors, with the long-ranged forces of the Born charges. A mode's diffusivity sums its couplings to the others by the heat flux, and we gave that sum's delta function a Gaussian's standard deviation of 1.7 meV, which is four spacings of the lower half of the modes. The modes have Bose–Einstein statistics, and the structure is frozen at every temperature. Anharmonicity, the long free paths of sound waves, any electrons' heat and a film's interfaces are left out.", "known_error": "It usually reads low, and it failed its check on films. For about 55 bulk oxide glasses at room temperature, it gave a median 0.8 of the measured value, and 0.65 to 1.1 for eight in ten. About a quarter of those were measured as diffusivities, which we multiplied by our own heat capacities. For 19 oxide and nitride films the median was 0.8 too, but that range was 0.5 to 1.6, and it predicted the changes between one laboratory's films no better than assuming none. In–Zn and In–Ga–Zn oxides read 0.45 to 0.75, and no oxide of Hf or Zr could be checked. Other temperatures are nearly unchecked, and the cold values can be much lower still, as Si₃N₄'s was at 100 K.", "at_300_k_w_per_m_k": 0.752, "along_x_y_and_z_at_300_k_w_per_m_k": [0.744, 0.809, 0.702], "by_temperature_w_per_m_k": {"100 K": 0.377, "150 K": 0.517, "200 K": 0.618, "250 K": 0.694, "300 K": 0.752, "400 K": 0.835, "500 K": 0.89, "600 K": 0.928}}, "dielectric_response": {"method": "Perturbation theory in r²SCAN+rVV10 by our DFT code, on a shifted 2×2×2 mesh, with the ions' part from the harmonic modes at Γ. One soft mode can dominate that part in a cell.", "known_error": "These weren't themselves checked against measurements. In 356 oxide cells both constants were a median 2% above those of a method in VASP, whose static constant erred by about 25% against measured oxides. That one was 1.6 to 1.8 times too high for five of nine films with much La or Zr, and only 0.4 to 0.6 of the four highest measured constants, those of Nb₂O₅, SrTa₂O₆, LaLuO₃ and a bismuth borate.", "electronic_dielectric_constant": 2.14, "static_dielectric_constant": 3.71, "mean_born_charges_e": {"B": 2.15, "O": -1.57, "Si": 3.23}}, "notes_on_the_results": {"caution": ["In this cell, as last relaxed in r²SCAN+rVV10 by our DFT code, boron has only two neighbours within 2 Å at 1 of 10 sites. The learned potential's fast quench often leaves such atoms, which a real glass needn't have. In r²SCAN+rVV10, cells with them typically have a harmonic mode at 1,800 to 2,100 cm⁻¹, which cells without them lack."]}, "run_times": ["r²SCAN+rVV10 relaxation, perturbation theory with a field and Allen–Feldman sums in our DFT code (97 atoms): 400 s on 16 vCPUs (AMD EPYC)."]}